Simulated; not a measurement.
{"formula": "Tl2YBiSe4", "space_group": "P2/m", "property": "electric field gradients and quadrupole couplings", "method": {"name": "r²SCAN+rVV10", "program": "dft", "known_error": "In our tests on 74 crystals, 83 quadrupole couplings of various elements lay typically 10% from the measured ones, and within 25% four times in five, though small ones can be far off."}, "notes": ["The gradients are for atoms at rest. Vzz is the tensor's principal value of largest size. A coupling is the size of eQVzz/h, for the isotope's tabulated quadrupole moment Q (Stone, IAEA, INDC(NDS)-0833, 2021, and for Bi arXiv:2503.19488). A site's number counts its element's sites in the structure's order. The gradients are calculated with harder PAW data than usual, which can change the gradients at elements other than Bi by about a tenth.", "Spin–orbit coupling is left out, which can move the gradients at and beside Tl and Bi. In our tests it moved some heavy elements' by next to nothing, and Bi's in Bi₂Se₃ by over half.", "The remaining notes are on the crystal's structure and ground state.", "The ground state's two gaps alone don't show whether spin–orbit coupling has inverted the bands.", "Without spin–orbit coupling, the gap in r²SCAN+rVV10 of a compound of Pb, Bi or Po can be far wider than the real one, as it is in PbTe and Bi₂Te₃.", "With spin–orbit coupling a gap in r²SCAN+rVV10 is usually too narrow, unless the bands are inverted, so it needn't be nearer the real one than the gap without."], "structure": {"cell": {"a": 7.294, "b": 4.188, "c": 7.992, "beta": 107.56}, "sites": [["Tl", "1a", 0, 0, 0], ["Tl", "1e", 0.5, 0.5, 0], ["Y", "1f", 0, 0.5, 0.5], ["Bi", "1g", 0.5, 0, 0.5], ["Se", "2m", 0.23, 0, 0.7089], ["Se", "2n", 0.2551, 0.5, 0.2863]], "relaxed_in": "r²SCAN+rVV10", "starting_structure": "a calculated one from the Alexandria database"}, "values": {"sites": {"Tl1": {"Vzz_1e21_V_per_m2": -6.0, "asymmetry": 0.03}, "Tl2": {"Vzz_1e21_V_per_m2": -5.27, "asymmetry": 0.02}, "Y": {"Vzz_1e21_V_per_m2": 1.05, "asymmetry": 0.38}, "Bi": {"Vzz_1e21_V_per_m2": 5.5, "asymmetry": 0.45, "Vzz_axis": "along a", "isotope": "209Bi", "quadrupole_coupling_size_MHz": 56.1, "highest_NQR_line_MHz": 9.2}, "Se1": {"Vzz_1e21_V_per_m2": 13.3, "asymmetry": 0.12}, "Se2": {"Vzz_1e21_V_per_m2": -13.8, "asymmetry": 0.06}}}, "ground_state": {"method": "r²SCAN+rVV10", "program": "dft", "energy_above_hull_meV_per_atom": 3, "magnetic_order": "none"}, "notes_on_the_results": {"notes": ["By Löwdin's projections, Bi's p orbital along the axis of Vzz holds 0.74 electrons, and the two across it 0.76 each on average. These counts move charge from anions to cations, so they compare only between sites with like neighbours, and to about 0.03 electron. In our tests an imbalance of under 0.2 electron followed the gradient poorly."]}, "run_times": {"this_property": ["r²SCAN+rVV10 single point with electric field gradients (8 atoms, 168 k-points, 800 eV cutoff): 84 s on 4 vCPUs (Intel Xeon).", "r²SCAN+rVV10 single point (8 atoms, 168 k-points): 25 s on 4 vCPUs (Intel Xeon).", "Together these used 7.3 vCPU-minutes."]}}